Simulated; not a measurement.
{"material": "amorphous Al₀.₅La₀.₅O₁.₂₉N₀.₁₄ on 4H-SiC", "family": "amorphous insulators on GaN and silicon carbide", "design": {"channel": "4H-SiC", "host": "Al", "guest": "La", "share": 0.5, "nitrogen": 0.1}, "what": "one periodic stack of amorphous Al₀.₅La₀.₅O₁.₂₉N₀.₁₄ and 4H-SiC(0001), with two interfaces", "formula": "Al20La20C120H24N6O63Si120", "method": "Quenched from the melt with the learned potential PET-MAD, and partly relaxed in r²SCAN with the channel's inner planes held. The barriers use this stack's line-up, HSE06 edges for the channel, and dielectric-dependent PBE0 edges for the vibrating glass. The channel is two mirrored halves, whose backs are capped with hydrogen and face each other across a gap.", "check_against_measurements": {"summary": "Barriers for holes were compared with 18 photoemission values from three groups, mostly of simple oxides on GaN. A change of insulator within one group's values was 0.63 eV off, against 1.03 eV for predicting no change, but among the metal oxides alone it was hardly better than predicting no change. Barriers for electrons failed the same check (1.6 eV off, no better than no change), and oxynitrides, the interface's own dipole and the other properties are unchecked.", "properties": {"barrier for holes": {"bar": "missed, with an error in a change of 0.63 eV, where 0.5 was allowed and predicting no change gives 1.03", "least_change_taken_as_resolved": "0.65 eV"}}, "failed": {"barrier for electrons": "an error in a change of 1.63 eV, against a bar of 0.50 and 1.60 for predicting no change"}}, "known_limit": "Against 12 measured cases on GaN and SiC, ten of this method's conduction edges were within about 0.8 eV, as often high as low. MgO's was about 3 eV too low, and that of an oxide of Al and Ti 1.5 eV too high. So a change in the barrier for electrons between insulators was no better than predicting none.", "caveats": ["By our own rule, a cell is partly crystallised if its cations' strongest Bragg peak is over half a perfect crystal's. Glassy ones have 0.15 to 0.4 of it, and some lie between.", "The hybrid's gaps of these glasses can miss those of real films by about 2 eV either way. Silica's is 9.9 eV against a measured 8.9 (Afanas'ev and Stesmans, 2000), and MgO's barriers on GaN are 2.3 eV for holes and 0.1 for electrons, against a measured 1.2 and 2.8 (Supardan and colleagues, 2019)."], "against_photoemission": "This very pair wasn't compared. In the check's Al₂O₃ on 4H-SiC, the insulator's conduction edge over the channel's valence edge is 0.82 eV below one group's measured value, and the barrier for holes is 0.71 eV above one group's measured value. In the check's Al₂Hf₂O₇ on 4H-SiC, the insulator's conduction edge over the channel's valence edge is 0.24 eV below one group's measured value, and the barrier for holes is 1.01 eV above one group's measured value. Nitrogen moves the valence edge, and this design may miss by another amount.", "quench_ps": 13.8, "partly_crystallised": false, "strongest_bragg_peak_of_the_cations": 0.196, "barriers_ev": {"electrons": 0.32, "holes": 1.7}, "r2scan_gap_at_one_k_point_ev": 2.438, "largest_force_left_ev_angstrom": 0.085, "structure_from_learned_potential": {"lattice_angstrom": [[9.228, 5.328, 0.0], [-9.228, 5.328, 0.0], [0.0, 0.0, 45.925]], "sites_fractional": [["Si", 0.998, 0.5008, 0.5972], ["Si", 0.1751, 0.8361, 0.5974], ["Si", 0.9975, 0.0045, 0.596], ["Si", 0.1654, 0.3371, 0.5971], ["Si", 0.3308, 0.6652, 0.5953], ["Si", 0.3336, 0.1686, 0.5971], ["Si", 0.4943, 0.4954, 0.5961], ["Si", 0.6608, 0.8308, 0.5995], ["Si", 0.5064, 0.0087, 0.5966], ["Si", 0.6671, 0.3426, 0.5972], ["Si", 0.8387, 0.674, 0.5984], ["Si", 0.8363, 0.1682, 0.5954], ["C", 0.1653, 0.667, 0.5828], ["C", 0.3369, 0.0037, 0.5834], ["C", 0.1661, 0.1698, 0.5833], ["C", 0.332, 0.5004, 0.5823], ["C", 0.4991, 0.8354, 0.584], ["C", 0.4986, 0.3332, 0.5824], ["C", 0.6659, 0.6666, 0.585], ["C", 0.8276, 0.9961, 0.5831], ["C", 0.6711, 0.1746, 0.5833], ["C", 0.8354, 0.5065, 0.5838], ["C", 0.0056, 0.839, 0.5844], ["C", 0.0006, 0.3363, 0.5825], ["Si", 0.1661, 0.6666, 0.5418], ["Si", 0.3338, 0.0007, 0.5421], ["Si", 0.1666, 0.1674, 0.5421], ["Si", 0.3328, 0.4996, 0.5415], ["Si", 0.5003, 0.8338, 0.5423], ["Si", 0.4997, 0.3331, 0.5417], ["Si", 0.6667, 0.6669, 0.5428], ["Si", 0.8316, 0.9985, 0.542], ["Si", 0.6674, 0.1684, 0.542], ["Si", 0.8337, 0.5013, 0.5423], ["Si", 0.0011, 0.8342, 0.5424], ["Si", 0.0004, 0.3341, 0.5418], ["C", 0.1667, 0.5, 0.5283], ["C", 0.3333, 0.8333, 0.5283], ["C", 0.1667, 1.0, 0.5283], ["C", 0.3333, 0.3333, 0.5283], ["C", 0.5, 0.6667, 0.5283], ["C", 0.5, 0.1667, 0.5283], ["C", 0.6667, 0.5, 0.5283], ["C", 0.8333, 0.8333, 0.5283], ["C", 0.6667, 1.0, 0.5283], ["C", 0.8333, 0.3333, 0.5283], ["C", 0.0, 0.6667, 0.5283], ["C", 0.0, 0.1667, 0.5283], ["Si", 0.1667, 0.5, 0.4871], ["Si", 0.3333, 0.8333, 0.4871], ["Si", 0.1667, 1.0, 0.4871], ["Si", 0.3333, 0.3333, 0.4871], ["Si", 0.5, 0.6667, 0.4871], ["Si", 0.5, 0.1667, 0.4871], ["Si", 0.6667, 0.5, 0.4871], ["Si", 0.8333, 0.8333, 0.4871], ["Si", 0.6667, 1.0, 0.4871], ["Si", 0.8333, 0.3333, 0.4871], ["Si", 0.0, 0.6667, 0.4871], ["Si", 0.0, 0.1667, 0.4871], ["C", 0.1667, 0.6667, 0.4733], ["C", 0.3333, 0.0, 0.4733], ["C", 0.1667, 0.1667, 0.4733], ["C", 0.3333, 0.5, 0.4733], ["C", 0.5, 0.8333, 0.4733], ["C", 0.5, 0.3333, 0.4733], ["C", 0.6667, 0.6667, 0.4733], ["C", 0.8333, 0.0, 0.4733], ["C", 0.6667, 0.1667, 0.4733], ["C", 0.8333, 0.5, 0.4733], ["C", 0.0, 0.8333, 0.4733], ["C", 0.0, 0.3333, 0.4733], ["Si", 0.1667, 0.6667, 0.4322], ["Si", 0.3333, 0.0, 0.4322], ["Si", 0.1667, 0.1667, 0.4322], ["Si", 0.3333, 0.5, 0.4322], ["Si", 0.5, 0.8333, 0.4322], ["Si", 0.5, 0.3333, 0.4322], ["Si", 0.6667, 0.6667, 0.4322], ["Si", 0.8333, 0.0, 0.4322], ["Si", 0.6667, 0.1667, 0.4322], ["Si", 0.8333, 0.5, 0.4322], ["Si", 0.0, 0.8333, 0.4322], ["Si", 0.0, 0.3333, 0.4322], ["C", 1.0, 0.5, 0.4187], ["C", 0.1667, 0.8333, 0.4187], ["C", 0.0, 0.0, 0.4187], ["C", 0.1667, 0.3333, 0.4187], ["C", 0.3333, 0.6667, 0.4187], ["C", 0.3333, 0.1667, 0.4187], ["C", 0.5, 0.5, 0.4187], ["C", 0.6667, 0.8333, 0.4187], ["C", 0.5, 1.0, 0.4187], ["C", 0.6667, 0.3333, 0.4187], ["C", 0.8333, 0.6667, 0.4187], ["C", 0.8333, 0.1667, 0.4187], ["Si", 1.0, 0.5, 0.3774], ["Si", 0.1667, 0.8333, 0.3774], ["Si", 0.0, 0.0, 0.3774], ["Si", 0.1667, 0.3333, 0.3774], ["Si", 0.3333, 0.6667, 0.3774], ["Si", 0.3333, 0.1667, 0.3774], ["Si", 0.5, 0.5, 0.3774], ["Si", 0.6667, 0.8333, 0.3774], ["Si", 0.5, 1.0, 0.3774], ["Si", 0.6667, 0.3333, 0.3774], ["Si", 0.8333, 0.6667, 0.3774], ["Si", 0.8333, 0.1667, 0.3774], ["C", 0.1667, 0.6667, 0.3637], ["C", 0.3333, 0.0, 0.3637], ["C", 0.1667, 0.1667, 0.3637], ["C", 0.3333, 0.5, 0.3637], ["C", 0.5, 0.8333, 0.3637], ["C", 0.5, 0.3333, 0.3637], ["C", 0.6667, 0.6667, 0.3637], ["C", 0.8333, 0.0, 0.3637], ["C", 0.6667, 0.1667, 0.3637], ["C", 0.8333, 0.5, 0.3637], ["C", 0.0, 0.8333, 0.3637], ["C", 0.0, 0.3333, 0.3637], ["H", 0.1667, 0.6667, 0.3404], ["H", 0.3333, 0.0, 0.3404], ["H", 0.1667, 0.1667, 0.3404], ["H", 0.3333, 0.5, 0.3404], ["H", 0.5, 0.8333, 0.3404], ["H", 0.5, 0.3333, 0.3404], ["H", 0.6667, 0.6667, 0.3404], ["H", 0.8333, 0.0, 0.3404], ["H", 0.6667, 0.1667, 0.3404], ["H", 0.8333, 0.5, 0.3404], ["H", 0.0, 0.8333, 0.3404], ["H", 0.0, 0.3333, 0.3404], ["Si", 0.0006, 0.5006, 0.9994], ["Si", 0.1681, 0.8337, 0.9979], ["Si", 0.0024, 0.0025, 0.0014], ["Si", 0.1669, 0.3334, 0.0004], ["Si", 0.3331, 0.666, 0.0002], ["Si", 0.3347, 0.171, 0.0007], ["Si", 0.5028, 0.5017, 0.9977], ["Si", 0.6676, 0.8329, 0.9997], ["Si", 0.4995, 0.0, 0.0025], ["Si", 0.6669, 0.3335, 0.9977], ["Si", 0.8401, 0.6726, 0.0005], ["Si", 0.8348, 0.1679, 0.0019], ["C", 0.1672, 0.6678, 0.0134], ["C", 0.3326, 0.0013, 0.0131], ["C", 0.1678, 0.1688, 0.0146], ["C", 0.3355, 0.5003, 0.0129], ["C", 0.5003, 0.832, 0.014], ["C", 0.5025, 0.336, 0.0128], ["C", 0.6684, 0.6673, 0.0127], ["C", 0.8338, 0.9995, 0.0141], ["C", 0.6673, 0.1685, 0.0141], ["C", 0.8337, 0.5004, 0.0126], ["C", 0.0052, 0.8372, 0.0141], ["C", 0.0012, 0.3351, 0.0137], ["Si", 0.1665, 0.667, 0.0546], ["Si", 0.3325, 0.9999, 0.0548], ["Si", 0.167, 0.1671, 0.0553], ["Si", 0.334, 0.5, 0.0545], ["Si", 0.5, 0.8327, 0.0551], ["Si", 0.5009, 0.3343, 0.0543], ["Si", 0.6666, 0.6665, 0.0544], ["Si", 0.8331, 0.9995, 0.0552], ["Si", 0.6668, 0.1676, 0.0551], ["Si", 0.8331, 0.4998, 0.0543], ["Si", 0.0013, 0.8339, 0.055], ["Si", 0.0004, 0.334, 0.055], ["C", 0.1667, 0.5, 0.0684], ["C", 0.3333, 0.8333, 0.0684], ["C", 0.1667, 1.0, 0.0684], ["C", 0.3333, 0.3333, 0.0684], ["C", 0.5, 0.6667, 0.0684], ["C", 0.5, 0.1667, 0.0684], ["C", 0.6667, 0.5, 0.0684], ["C", 0.8333, 0.8333, 0.0684], ["C", 0.6667, 1.0, 0.0684], ["C", 0.8333, 0.3333, 0.0684], ["C", 0.0, 0.6667, 0.0684], ["C", 0.0, 0.1667, 0.0684], ["Si", 0.1667, 0.5, 0.1097], ["Si", 0.3333, 0.8333, 0.1097], ["Si", 0.1667, 1.0, 0.1097], ["Si", 0.3333, 0.3333, 0.1097], ["Si", 0.5, 0.6667, 0.1097], ["Si", 0.5, 0.1667, 0.1097], ["Si", 0.6667, 0.5, 0.1097], ["Si", 0.8333, 0.8333, 0.1097], ["Si", 0.6667, 1.0, 0.1097], ["Si", 0.8333, 0.3333, 0.1097], ["Si", 0.0, 0.6667, 0.1097], ["Si", 0.0, 0.1667, 0.1097], ["C", 0.1667, 0.6667, 0.1234], ["C", 0.3333, 0.0, 0.1234], ["C", 0.1667, 0.1667, 0.1234], ["C", 0.3333, 0.5, 0.1234], ["C", 0.5, 0.8333, 0.1234], ["C", 0.5, 0.3333, 0.1234], ["C", 0.6667, 0.6667, 0.1234], ["C", 0.8333, 0.0, 0.1234], ["C", 0.6667, 0.1667, 0.1234], ["C", 0.8333, 0.5, 0.1234], ["C", 0.0, 0.8333, 0.1234], ["C", 0.0, 0.3333, 0.1234], ["Si", 0.1667, 0.6667, 0.1645], ["Si", 0.3333, 0.0, 0.1645], ["Si", 0.1667, 0.1667, 0.1645], ["Si", 0.3333, 0.5, 0.1645], ["Si", 0.5, 0.8333, 0.1645], ["Si", 0.5, 0.3333, 0.1645], ["Si", 0.6667, 0.6667, 0.1645], ["Si", 0.8333, 0.0, 0.1645], ["Si", 0.6667, 0.1667, 0.1645], ["Si", 0.8333, 0.5, 0.1645], ["Si", 0.0, 0.8333, 0.1645], ["Si", 0.0, 0.3333, 0.1645], ["C", 1.0, 0.5, 0.1781], ["C", 0.1667, 0.8333, 0.1781], ["C", 0.0, 0.0, 0.1781], ["C", 0.1667, 0.3333, 0.1781], ["C", 0.3333, 0.6667, 0.1781], ["C", 0.3333, 0.1667, 0.1781], ["C", 0.5, 0.5, 0.1781], ["C", 0.6667, 0.8333, 0.1781], ["C", 0.5, 1.0, 0.1781], ["C", 0.6667, 0.3333, 0.1781], ["C", 0.8333, 0.6667, 0.1781], ["C", 0.8333, 0.1667, 0.1781], ["Si", 1.0, 0.5, 0.2193], ["Si", 0.1667, 0.8333, 0.2193], ["Si", 0.0, 0.0, 0.2193], ["Si", 0.1667, 0.3333, 0.2193], ["Si", 0.3333, 0.6667, 0.2193], ["Si", 0.3333, 0.1667, 0.2193], ["Si", 0.5, 0.5, 0.2193], ["Si", 0.6667, 0.8333, 0.2193], ["Si", 0.5, 1.0, 0.2193], ["Si", 0.6667, 0.3333, 0.2193], ["Si", 0.8333, 0.6667, 0.2193], ["Si", 0.8333, 0.1667, 0.2193], ["C", 0.1667, 0.6667, 0.233], ["C", 0.3333, 0.0, 0.233], ["C", 0.1667, 0.1667, 0.233], ["C", 0.3333, 0.5, 0.233], ["C", 0.5, 0.8333, 0.233], ["C", 0.5, 0.3333, 0.233], ["C", 0.6667, 0.6667, 0.233], ["C", 0.8333, 0.0, 0.233], ["C", 0.6667, 0.1667, 0.233], ["C", 0.8333, 0.5, 0.233], ["C", 0.0, 0.8333, 0.233], ["C", 0.0, 0.3333, 0.233], ["H", 0.1667, 0.6667, 0.2563], ["H", 0.3333, 0.0, 0.2563], ["H", 0.1667, 0.1667, 0.2563], ["H", 0.3333, 0.5, 0.2563], ["H", 0.5, 0.8333, 0.2563], ["H", 0.5, 0.3333, 0.2563], ["H", 0.6667, 0.6667, 0.2563], ["H", 0.8333, 0.0, 0.2563], ["H", 0.6667, 0.1667, 0.2563], ["H", 0.8333, 0.5, 0.2563], ["H", 0.0, 0.8333, 0.2563], ["H", 0.0, 0.3333, 0.2563], ["O", 0.665, 0.3317, 0.9622], ["La", 0.6526, 0.6277, 0.6643], ["O", 0.8624, 0.6984, 0.9654], ["O", 0.9317, 0.1534, 0.8832], ["O", 0.6431, 0.964, 0.7394], ["O", 0.5019, 0.3952, 0.7546], ["O", 0.3199, 0.6596, 0.9642], ["La", 0.2971, 0.9009, 0.7753], ["Al", 0.4856, 0.2378, 0.7812], ["O", 0.6689, 0.3608, 0.6324], ["La", 0.0413, 0.5995, 0.8681], ["La", 0.9995, 0.3311, 0.7223], ["Al", 0.3237, 0.4611, 0.8329], ["O", 0.0156, 0.0101, 0.9651], ["O", 0.1957, 0.5168, 0.842], ["O", 0.8016, 0.608, 0.841], ["O", 0.506, 0.6968, 0.7037], ["O", 0.8373, 0.6971, 0.7032], ["O", 0.915, 0.1938, 0.6828], ["O", 0.8525, 0.6963, 0.6342], ["O", 0.5899, 0.5917, 0.8925], ["Al", 0.6117, 0.1077, 0.7277], ["O", 0.8828, 0.3924, 0.8322], ["La", 0.9569, 0.8225, 0.817], ["O", 0.3255, 0.1761, 0.9647], ["O", 0.6204, 0.953, 0.8576], ["O", 0.5065, 0.6681, 0.7668], ["La", 0.7325, 0.8724, 0.8931], ["Al", 0.1586, 0.5087, 0.6494], ["O", 0.6723, 0.381, 0.7921], ["Al", 0.311, 0.3098, 0.6519], ["N", 0.5121, 0.6087, 0.8316], ["La", 0.8728, 0.0097, 0.7628], ["O", 0.8242, 0.1562, 0.9661], ["N", 0.2877, 0.271, 0.8407], ["O", 0.032, 0.0035, 0.7263], ["O", 0.1583, 0.0187, 0.923], ["Al", 0.0135, 0.8577, 0.9436], ["La", 0.0666, 0.896, 0.6625], ["Al", 0.3421, 0.5247, 0.7015], ["Al", 0.6193, 0.5617, 0.8551], ["O", 0.3292, 0.1739, 0.6326], ["O", 0.8525, 0.1664, 0.6306], ["O", 0.023, 0.5506, 0.7409], ["O", 0.3321, 0.7624, 0.7376], ["O", 0.5932, 0.3785, 0.8526], ["O", 0.0213, 0.0875, 0.8076], ["La", 0.7655, 0.5013, 0.7458], ["La", 0.8327, 0.1064, 0.8354], ["O", 0.1603, 0.1623, 0.6756], ["O", 0.5042, 0.1277, 0.7538], ["Al", 0.6639, 0.0044, 0.9527], ["O", 0.5068, 0.5085, 0.9619], ["O", 0.3152, 0.65, 0.6313], ["O", 0.1952, 0.8385, 0.6332], ["Al", 0.5506, 0.7525, 0.8049], ["La", 0.3908, 0.0564, 0.929], ["Al", 0.7396, 0.4258, 0.8277], ["La", 0.7321, 0.5346, 0.9278], ["O", 0.0045, 0.4973, 0.6331], ["O", 0.6385, 0.8135, 0.6358], ["O", 0.1354, 0.8213, 0.7125], ["O", 0.5068, 0.9982, 0.9666], ["La", 0.3566, 0.5146, 0.9248], ["O", 0.8917, 0.7894, 0.9137], ["O", 0.403, 0.4157, 0.6844], ["La", 0.1164, 0.074, 0.8763], ["O", 0.269, 0.4064, 0.7938], ["N", 0.1635, 0.3428, 0.6357], ["O", 0.8809, 0.9159, 0.8554], ["N", 0.1646, 0.8247, 0.9596], ["O", 0.753, 0.2893, 0.7194], ["Al", 0.0082, 0.1723, 0.653], ["O", 0.6697, 0.0446, 0.9169], ["O", 0.1094, 0.7166, 0.8017], ["N", 0.1984, 0.5642, 0.6885], ["Al", 0.1715, 0.1701, 0.9458], ["O", 0.9401, 0.2523, 0.7697], ["La", 0.4406, 0.8426, 0.6644], ["O", 0.8658, 0.454, 0.9014], ["Al", 0.427, 0.2216, 0.8475], ["O", 0.4345, 0.83, 0.8036], ["O", 0.989, 0.0157, 0.6321], ["O", 0.0112, 0.5035, 0.9635], ["Al", 0.2074, 0.2085, 0.8034], ["O", 0.7332, 0.8875, 0.8012], ["Al", 0.1665, 0.6728, 0.7177], ["La", 0.3983, 0.9133, 0.8481], ["O", 0.2139, 0.2803, 0.9136], ["O", 0.4709, 0.473, 0.6315], ["Al", 0.5059, 0.7807, 0.7377], ["O", 0.1876, 0.6114, 0.912], ["O", 0.3899, 0.1039, 0.8777], ["O", 0.5259, 0.0234, 0.6321], ["O", 0.1321, 0.8458, 0.8565], ["Al", 0.3975, 0.4751, 0.7645], ["La", 0.2847, 0.1864, 0.7233], ["Al", 0.1644, 0.658, 0.9478], ["O", 0.1619, 0.3178, 0.9647], ["Al", 0.9758, 0.8181, 0.7273], ["O", 0.4549, 0.1264, 0.8175], ["La", 0.0743, 0.4862, 0.7957], ["La", 0.9161, 0.2877, 0.9203], ["N", 0.2778, 0.1417, 0.7752], ["La", 0.7191, 0.2266, 0.6628], ["O", 0.6653, 0.8481, 0.9638], ["O", 0.2744, 0.4251, 0.7345], ["O", 0.9022, 0.7559, 0.7621], ["O", 0.5261, 0.0479, 0.6937]]}, "structure_after_r2scan": {"lattice_angstrom": [[9.228, 5.328, 0.0], [-9.228, 5.328, 0.0], [0.0, 0.0, 45.925]], "sites_fractional": [["Si", 0.9966, 0.498, 0.597], ["Si", 0.173, 0.8335, 0.597], ["Si", 0.996, 0.0016, 0.5958], ["Si", 0.1636, 0.3335, 0.5968], ["Si", 0.3284, 0.6625, 0.5951], ["Si", 0.3319, 0.1653, 0.5969], ["Si", 0.492, 0.4925, 0.596], ["Si", 0.6594, 0.827, 0.5996], ["Si", 0.5042, 0.0049, 0.5967], ["Si", 0.6655, 0.3403, 0.5974], ["Si", 0.8376, 0.6713, 0.5981], ["Si", 0.8347, 0.1658, 0.5952], ["C", 0.1636, 0.6647, 0.5826], ["C", 0.3357, 0.0012, 0.5833], ["C", 0.1649, 0.167, 0.5831], ["C", 0.3305, 0.4983, 0.5822], ["C", 0.4977, 0.8325, 0.584], ["C", 0.4973, 0.3308, 0.5824], ["C", 0.6646, 0.6637, 0.5849], ["C", 0.8263, 0.9939, 0.5831], ["C", 0.6692, 0.172, 0.5835], ["C", 0.8339, 0.5037, 0.5837], ["C", 0.0038, 0.8367, 0.5841], ["C", 0.9992, 0.3337, 0.5823], ["Si", 0.1657, 0.6662, 0.5418], ["Si", 0.3338, 0.0003, 0.5421], ["Si", 0.1664, 0.167, 0.542], ["Si", 0.3324, 0.4992, 0.5415], ["Si", 0.5, 0.8332, 0.5423], ["Si", 0.4996, 0.3326, 0.5418], ["Si", 0.6664, 0.6662, 0.5428], ["Si", 0.8313, 0.998, 0.542], ["Si", 0.6671, 0.1681, 0.5422], ["Si", 0.8335, 0.5007, 0.5423], ["Si", 0.0009, 0.8338, 0.5424], ["Si", 0.0002, 0.3337, 0.5417], ["C", 0.1667, 0.5, 0.5283], ["C", 0.3333, 0.8333, 0.5283], ["C", 0.1667, 1.0, 0.5283], ["C", 0.3333, 0.3333, 0.5283], ["C", 0.5, 0.6667, 0.5283], ["C", 0.5, 0.1667, 0.5283], ["C", 0.6667, 0.5, 0.5283], ["C", 0.8333, 0.8333, 0.5283], ["C", 0.6667, 1.0, 0.5283], ["C", 0.8333, 0.3333, 0.5283], ["C", 0.0, 0.6667, 0.5283], ["C", 0.0, 0.1667, 0.5283], ["Si", 0.1667, 0.5, 0.4871], ["Si", 0.3333, 0.8333, 0.4871], ["Si", 0.1667, 1.0, 0.4871], ["Si", 0.3333, 0.3333, 0.4871], ["Si", 0.5, 0.6667, 0.4871], ["Si", 0.5, 0.1667, 0.4871], ["Si", 0.6667, 0.5, 0.4871], ["Si", 0.8333, 0.8333, 0.4871], ["Si", 0.6667, 1.0, 0.4871], ["Si", 0.8333, 0.3333, 0.4871], ["Si", 0.0, 0.6667, 0.4871], ["Si", 0.0, 0.1667, 0.4871], ["C", 0.1667, 0.6667, 0.4733], ["C", 0.3333, 0.0, 0.4733], ["C", 0.1667, 0.1667, 0.4733], ["C", 0.3333, 0.5, 0.4733], ["C", 0.5, 0.8333, 0.4733], ["C", 0.5, 0.3333, 0.4733], ["C", 0.6667, 0.6667, 0.4733], ["C", 0.8333, 0.0, 0.4733], ["C", 0.6667, 0.1667, 0.4733], ["C", 0.8333, 0.5, 0.4733], ["C", 0.0, 0.8333, 0.4733], ["C", 0.0, 0.3333, 0.4733], ["Si", 0.1667, 0.6667, 0.4322], ["Si", 0.3333, 0.0, 0.4322], ["Si", 0.1667, 0.1667, 0.4322], ["Si", 0.3333, 0.5, 0.4322], ["Si", 0.5, 0.8333, 0.4322], ["Si", 0.5, 0.3333, 0.4322], ["Si", 0.6667, 0.6667, 0.4322], ["Si", 0.8333, 0.0, 0.4322], ["Si", 0.6667, 0.1667, 0.4322], ["Si", 0.8333, 0.5, 0.4322], ["Si", 0.0, 0.8333, 0.4322], ["Si", 0.0, 0.3333, 0.4322], ["C", 1.0, 0.5, 0.4187], ["C", 0.1667, 0.8333, 0.4187], ["C", 0.0, 0.0, 0.4187], ["C", 0.1667, 0.3333, 0.4187], ["C", 0.3333, 0.6667, 0.4187], ["C", 0.3333, 0.1667, 0.4187], ["C", 0.5, 0.5, 0.4187], ["C", 0.6667, 0.8333, 0.4187], ["C", 0.5, 1.0, 0.4187], ["C", 0.6667, 0.3333, 0.4187], ["C", 0.8333, 0.6667, 0.4187], ["C", 0.8333, 0.1667, 0.4187], ["Si", 1.0, 0.5, 0.3774], ["Si", 0.1667, 0.8333, 0.3774], ["Si", 0.0, 0.0, 0.3774], ["Si", 0.1667, 0.3333, 0.3774], ["Si", 0.3333, 0.6667, 0.3774], ["Si", 0.3333, 0.1667, 0.3774], ["Si", 0.5, 0.5, 0.3774], ["Si", 0.6667, 0.8333, 0.3774], ["Si", 0.5, 1.0, 0.3774], ["Si", 0.6667, 0.3333, 0.3774], ["Si", 0.8333, 0.6667, 0.3774], ["Si", 0.8333, 0.1667, 0.3774], ["C", 0.1667, 0.6667, 0.3637], ["C", 0.3333, 0.0, 0.3637], ["C", 0.1667, 0.1667, 0.3637], ["C", 0.3333, 0.5, 0.3637], ["C", 0.5, 0.8333, 0.3637], ["C", 0.5, 0.3333, 0.3637], ["C", 0.6667, 0.6667, 0.3637], ["C", 0.8333, 0.0, 0.3637], ["C", 0.6667, 0.1667, 0.3637], ["C", 0.8333, 0.5, 0.3637], ["C", 0.0, 0.8333, 0.3637], ["C", 0.0, 0.3333, 0.3637], ["H", 0.1667, 0.6667, 0.3404], ["H", 0.3333, 0.0, 0.3404], ["H", 0.1667, 0.1667, 0.3404], ["H", 0.3333, 0.5, 0.3404], ["H", 0.5, 0.8333, 0.3404], ["H", 0.5, 0.3333, 0.3404], ["H", 0.6667, 0.6667, 0.3404], ["H", 0.8333, 0.0, 0.3404], ["H", 0.6667, 0.1667, 0.3404], ["H", 0.8333, 0.5, 0.3404], ["H", 0.0, 0.8333, 0.3404], ["H", 0.0, 0.3333, 0.3404], ["Si", 0.9997, 0.4984, 0.9992], ["Si", 0.1673, 0.8311, 0.9978], ["Si", 0.0009, 0.0004, 0.0016], ["Si", 0.1662, 0.3314, 0.0004], ["Si", 0.3326, 0.6642, 0.0001], ["Si", 0.3342, 0.1695, 0.0005], ["Si", 0.5022, 0.4999, 0.9978], ["Si", 0.6668, 0.8312, 0.9998], ["Si", 0.4992, 0.9986, 0.0025], ["Si", 0.6657, 0.3318, 0.9978], ["Si", 0.8384, 0.6704, 0.0006], ["Si", 0.8339, 0.1662, 0.0016], ["C", 0.1665, 0.6657, 0.0133], ["C", 0.3321, 0.9999, 0.013], ["C", 0.1671, 0.1667, 0.0145], ["C", 0.3348, 0.4988, 0.0128], ["C", 0.4994, 0.8304, 0.014], ["C", 0.5014, 0.3343, 0.0129], ["C", 0.6677, 0.6658, 0.0128], ["C", 0.8334, 0.9986, 0.0141], ["C", 0.667, 0.1672, 0.0141], ["C", 0.8333, 0.499, 0.0126], ["C", 0.0041, 0.8354, 0.014], ["C", 0.0004, 0.3333, 0.0135], ["Si", 0.1663, 0.6667, 0.0545], ["Si", 0.3323, 0.9996, 0.0546], ["Si", 0.1669, 0.1668, 0.0552], ["Si", 0.3338, 0.4997, 0.0544], ["Si", 0.4997, 0.8322, 0.055], ["Si", 0.5006, 0.3339, 0.0542], ["Si", 0.6664, 0.6662, 0.0544], ["Si", 0.8331, 0.9993, 0.0551], ["Si", 0.6668, 0.1675, 0.055], ["Si", 0.833, 0.4994, 0.0542], ["Si", 0.0013, 0.8337, 0.0549], ["Si", 0.0001, 0.3336, 0.0548], ["C", 0.1667, 0.5, 0.0684], ["C", 0.3333, 0.8333, 0.0684], ["C", 0.1667, 1.0, 0.0684], ["C", 0.3333, 0.3333, 0.0684], ["C", 0.5, 0.6667, 0.0684], ["C", 0.5, 0.1667, 0.0684], ["C", 0.6667, 0.5, 0.0684], ["C", 0.8333, 0.8333, 0.0684], ["C", 0.6667, 1.0, 0.0684], ["C", 0.8333, 0.3333, 0.0684], ["C", 0.0, 0.6667, 0.0684], ["C", 0.0, 0.1667, 0.0684], ["Si", 0.1667, 0.5, 0.1097], ["Si", 0.3333, 0.8333, 0.1097], ["Si", 0.1667, 1.0, 0.1097], ["Si", 0.3333, 0.3333, 0.1097], ["Si", 0.5, 0.6667, 0.1097], ["Si", 0.5, 0.1667, 0.1097], ["Si", 0.6667, 0.5, 0.1097], ["Si", 0.8333, 0.8333, 0.1097], ["Si", 0.6667, 1.0, 0.1097], ["Si", 0.8333, 0.3333, 0.1097], ["Si", 0.0, 0.6667, 0.1097], ["Si", 0.0, 0.1667, 0.1097], ["C", 0.1667, 0.6667, 0.1234], ["C", 0.3333, 0.0, 0.1234], ["C", 0.1667, 0.1667, 0.1234], ["C", 0.3333, 0.5, 0.1234], ["C", 0.5, 0.8333, 0.1234], ["C", 0.5, 0.3333, 0.1234], ["C", 0.6667, 0.6667, 0.1234], ["C", 0.8333, 0.0, 0.1234], ["C", 0.6667, 0.1667, 0.1234], ["C", 0.8333, 0.5, 0.1234], ["C", 0.0, 0.8333, 0.1234], ["C", 0.0, 0.3333, 0.1234], ["Si", 0.1667, 0.6667, 0.1645], ["Si", 0.3333, 0.0, 0.1645], ["Si", 0.1667, 0.1667, 0.1645], ["Si", 0.3333, 0.5, 0.1645], ["Si", 0.5, 0.8333, 0.1645], ["Si", 0.5, 0.3333, 0.1645], ["Si", 0.6667, 0.6667, 0.1645], ["Si", 0.8333, 0.0, 0.1645], ["Si", 0.6667, 0.1667, 0.1645], ["Si", 0.8333, 0.5, 0.1645], ["Si", 0.0, 0.8333, 0.1645], ["Si", 0.0, 0.3333, 0.1645], ["C", 1.0, 0.5, 0.1781], ["C", 0.1667, 0.8333, 0.1781], ["C", 0.0, 0.0, 0.1781], ["C", 0.1667, 0.3333, 0.1781], ["C", 0.3333, 0.6667, 0.1781], ["C", 0.3333, 0.1667, 0.1781], ["C", 0.5, 0.5, 0.1781], ["C", 0.6667, 0.8333, 0.1781], ["C", 0.5, 1.0, 0.1781], ["C", 0.6667, 0.3333, 0.1781], ["C", 0.8333, 0.6667, 0.1781], ["C", 0.8333, 0.1667, 0.1781], ["Si", 1.0, 0.5, 0.2193], ["Si", 0.1667, 0.8333, 0.2193], ["Si", 0.0, 0.0, 0.2193], ["Si", 0.1667, 0.3333, 0.2193], ["Si", 0.3333, 0.6667, 0.2193], ["Si", 0.3333, 0.1667, 0.2193], ["Si", 0.5, 0.5, 0.2193], ["Si", 0.6667, 0.8333, 0.2193], ["Si", 0.5, 1.0, 0.2193], ["Si", 0.6667, 0.3333, 0.2193], ["Si", 0.8333, 0.6667, 0.2193], ["Si", 0.8333, 0.1667, 0.2193], ["C", 0.1667, 0.6667, 0.233], ["C", 0.3333, 0.0, 0.233], ["C", 0.1667, 0.1667, 0.233], ["C", 0.3333, 0.5, 0.233], ["C", 0.5, 0.8333, 0.233], ["C", 0.5, 0.3333, 0.233], ["C", 0.6667, 0.6667, 0.233], ["C", 0.8333, 0.0, 0.233], ["C", 0.6667, 0.1667, 0.233], ["C", 0.8333, 0.5, 0.233], ["C", 0.0, 0.8333, 0.233], ["C", 0.0, 0.3333, 0.233], ["H", 0.1667, 0.6667, 0.2563], ["H", 0.3333, 0.0, 0.2563], ["H", 0.1667, 0.1667, 0.2563], ["H", 0.3333, 0.5, 0.2563], ["H", 0.5, 0.8333, 0.2563], ["H", 0.5, 0.3333, 0.2563], ["H", 0.6667, 0.6667, 0.2563], ["H", 0.8333, 0.0, 0.2563], ["H", 0.6667, 0.1667, 0.2563], ["H", 0.8333, 0.5, 0.2563], ["H", 0.0, 0.8333, 0.2563], ["H", 0.0, 0.3333, 0.2563], ["O", 0.6627, 0.3301, 0.9623], ["La", 0.6497, 0.61, 0.6637], ["O", 0.8601, 0.694, 0.9654], ["O", 0.9183, 0.1271, 0.8828], ["O", 0.6333, 0.9453, 0.7389], ["O", 0.4882, 0.3701, 0.7552], ["O", 0.3187, 0.6563, 0.9641], ["La", 0.2821, 0.8763, 0.7761], ["Al", 0.473, 0.2133, 0.7809], ["O", 0.6667, 0.358, 0.6329], ["La", 0.0321, 0.5809, 0.867], ["La", 0.9926, 0.3127, 0.7216], ["Al", 0.3107, 0.435, 0.8326], ["O", 0.0131, 0.0057, 0.9651], ["O", 0.1835, 0.4921, 0.8416], ["O", 0.7893, 0.5798, 0.8407], ["O", 0.4996, 0.6801, 0.7039], ["O", 0.8226, 0.6645, 0.7035], ["O", 0.9042, 0.1759, 0.6825], ["O", 0.8517, 0.6924, 0.634], ["O", 0.5839, 0.5729, 0.8925], ["Al", 0.5999, 0.0884, 0.7273], ["O", 0.869, 0.3626, 0.832], ["La", 0.9378, 0.796, 0.8164], ["O", 0.3236, 0.1728, 0.9644], ["O", 0.6066, 0.9246, 0.8576], ["O", 0.4933, 0.6456, 0.7666], ["La", 0.7228, 0.8546, 0.8941], ["Al", 0.155, 0.5005, 0.649], ["O", 0.6604, 0.3527, 0.7919], ["Al", 0.3066, 0.3013, 0.6518], ["N", 0.5003, 0.5798, 0.8306], ["La", 0.8608, 0.9854, 0.7617], ["O", 0.8217, 0.1521, 0.9657], ["N", 0.2728, 0.2431, 0.8401], ["O", 0.0171, 0.9776, 0.7242], ["O", 0.1553, 0.013, 0.9232], ["Al", 0.0107, 0.8517, 0.9441], ["La", 0.0632, 0.8883, 0.6622], ["Al", 0.3377, 0.5067, 0.7013], ["Al", 0.6075, 0.5365, 0.855], ["O", 0.3248, 0.1672, 0.6324], ["O", 0.8507, 0.1642, 0.6305], ["O", 0.0155, 0.5312, 0.7402], ["O", 0.3229, 0.7456, 0.7377], ["O", 0.5789, 0.3517, 0.8524], ["O", 0.0075, 0.0617, 0.8072], ["La", 0.7535, 0.4791, 0.7456], ["La", 0.8206, 0.0802, 0.8352], ["O", 0.1557, 0.1559, 0.676], ["O", 0.4882, 0.1027, 0.7531], ["Al", 0.6617, 0.9993, 0.9526], ["O", 0.506, 0.5049, 0.9619], ["O", 0.3099, 0.644, 0.631], ["O", 0.1897, 0.8342, 0.6327], ["Al", 0.5377, 0.7267, 0.8047], ["La", 0.3861, 0.0455, 0.9293], ["Al", 0.7255, 0.3965, 0.8278], ["La", 0.7314, 0.5252, 0.9284], ["O", 0.0023, 0.492, 0.6328], ["O", 0.6364, 0.8054, 0.6357], ["O", 0.125, 0.8008, 0.7115], ["O", 0.5066, 0.9958, 0.9666], ["La", 0.3491, 0.5031, 0.9259], ["O", 0.8928, 0.7836, 0.9136], ["O", 0.4033, 0.4018, 0.6842], ["La", 0.102, 0.0466, 0.8762], ["O", 0.2553, 0.3806, 0.7933], ["N", 0.1602, 0.3353, 0.6354], ["O", 0.8644, 0.889, 0.8552], ["N", 0.1633, 0.8212, 0.9595], ["O", 0.7408, 0.271, 0.7192], ["Al", 0.0032, 0.165, 0.6526], ["O", 0.6637, 0.0321, 0.9166], ["O", 0.0904, 0.6863, 0.8019], ["N", 0.1941, 0.5476, 0.6882], ["Al", 0.1677, 0.164, 0.9459], ["O", 0.9313, 0.2276, 0.7686], ["La", 0.4441, 0.8304, 0.6641], ["O", 0.8615, 0.4388, 0.9016], ["Al", 0.4128, 0.195, 0.8471], ["O", 0.4213, 0.8041, 0.8038], ["O", 0.9872, 0.0111, 0.6319], ["O", 0.0108, 0.5006, 0.9632], ["Al", 0.1932, 0.1826, 0.8027], ["O", 0.7205, 0.8614, 0.8006], ["Al", 0.1595, 0.6546, 0.7172], ["La", 0.3866, 0.8872, 0.8485], ["O", 0.1957, 0.2703, 0.9135], ["O", 0.4652, 0.4671, 0.6313], ["Al", 0.4956, 0.7615, 0.7377], ["O", 0.19, 0.6116, 0.9115], ["O", 0.3782, 0.0802, 0.8778], ["O", 0.5225, 0.0158, 0.6323], ["O", 0.1177, 0.8254, 0.8555], ["Al", 0.3854, 0.4526, 0.7643], ["La", 0.2754, 0.1621, 0.7231], ["Al", 0.1638, 0.6543, 0.9475], ["O", 0.1619, 0.3143, 0.9647], ["Al", 0.964, 0.7928, 0.7264], ["O", 0.4396, 0.1, 0.8171], ["La", 0.0591, 0.4584, 0.7957], ["La", 0.9161, 0.2729, 0.9195], ["N", 0.2633, 0.1147, 0.7745], ["La", 0.7105, 0.2154, 0.6623], ["O", 0.6649, 0.8453, 0.964], ["O", 0.2659, 0.4037, 0.7338], ["O", 0.8932, 0.7363, 0.7616], ["O", 0.5163, 0.0338, 0.6931]]}, "definitions": "The barrier for holes is the channel's valence edge less the insulator's, and that for electrons is the insulator's conduction edge less the channel's. By our own rule, the glass's valence edge passes over one filled level for every 20 anions, which in oxides usually puts it 0.2 to 0.7 eV under the highest, and with nitrogen can put it further. Its conduction edge passes over up to as many empty levels that are spread over fewer than ten atoms.", "run_times": ["r²SCAN and HSE06 on the channel's crystal (8 atoms): 8 s on 16 vCPUs (Intel Xeon).", "melt, quench and vibrations of the glass with PET-MAD, 6 runs (107 atoms): 2,384 to 3,358 s each on 4 vCPUs (AMD EPYC).", "r²SCAN relaxation of the glass in the DFT code, 6 runs (107 atoms): 308 to 1,019 s each on 16 vCPUs (AMD EPYC, Intel Xeon).", "levels of the glass in the DFT code, once with HSE06 and twice with dielectric-dependent PBE0, 6 runs (107 atoms): 234 to 487 s each on 16 vCPUs (AMD EPYC, Intel Xeon).", "melt and quench of the insulator on the channel with PET-MAD, 10 runs (277 atoms): 1,356 to 2,266 s each on 16 vCPUs (AMD EPYC).", "r²SCAN relaxation of the stack in the DFT code, 10 runs (373 atoms): 287 to 717 s each on 16 vCPUs (AMD EPYC, Intel Xeon)."]}